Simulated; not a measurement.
{"formula": "Pd8Cu2Au3", "space_group": "P2/m", "property": "orbital make-up of the electronic states", "method": {"name": "r²SCAN, with Löwdin's projections of the states", "program": "our DFT code", "known_error": "In our tests on 61 crystals, our DFT code and VASP agreed within 0.05 eV on a centre and 1 point on a share nine times in ten, but another choice of orbitals often changes a share by 10 to 60% of itself, and typically moves a centre by 0.1 eV, or by 0.3 for an early metal's d and 0.7 for a metal's p."}, "notes": ["Our DFT code projects the states on free atoms' orbitals, made orthogonal by Löwdin's method, and our own script averages over energy, so counts and shares are approximate.", "A shell's centre is the mean energy of the middle 80% of its filled states, over all its element's atoms, and its marks are the means around their 10% and 90% points. Its count includes its share of the bonds, so a formally empty shell has one too.", "Energies are from the Fermi level, and states are counted down to −12 eV. A shell may have gaps between its marks, so its centre is a mean and needn't be a level. Weight in a distant band can pull a mark far out, and the centre too.", "Densities of states are of both spins, and are converged to about 5%, except beside narrow peaks and in dips. Those at the Fermi level are averaged over about 0.1 eV, so beside a steep edge they take in its tail.", "The rest of the states lies in shells that aren't named, such as most elements' outer s, or in no orbital, as between the atoms. Most metals' empty p shells aren't projected on, so their neighbours' counts and shares take in part of that weight.", "These states are calculated without spin–orbit coupling, which would split Au 5d."], "values": {"filled_shells": {"Pd 4d": {"electrons_per_atom": 9.4, "centre_eV": -2.16, "lower_mark_eV": -4.4, "upper_mark_eV": -0.4}, "Cu 3d": {"electrons_per_atom": 9.7, "centre_eV": -2.13, "lower_mark_eV": -3.7, "upper_mark_eV": -0.6}, "Au 5d": {"electrons_per_atom": 9.7, "centre_eV": -3.95, "lower_mark_eV": -5.6, "upper_mark_eV": -1.4}}, "states_at_the_fermi_level_per_eV_per_atom": 1.03, "mean_states_per_eV_per_atom_in_ranges_from_the_fermi_level": {"−1.5 to 0 eV": 2.03, "−0.3 to 0 eV": 1.89, "0 to 0.3 eV": 0.56, "0 to 1.5 eV": 0.31}, "shares_at_the_fermi_level_percent": {"Pd 4d": 76, "Cu 3d": 9, "Au 5d": 6, "the rest": 9}, "states_at_the_fermi_level_per_eV_per_atom_of_its_element": {"Pd 4d": 1.27, "Cu 3d": 0.63, "Au 5d": 0.26}}, "structure": {"cell": {"a": 6.244, "b": 4.01, "c": 8.225, "beta": 102.93}, "sites": [["Pd", "2m", 0.106, 0, 0.6723], ["Pd", "2m", 0.4481, 0, 0.1571], ["Pd", "2n", 0.1644, 0.5, 0.2461], ["Pd", "2n", 0.3864, 0.5, 0.6189], ["Cu", "2m", 0.3114, 0, 0.4267], ["Au", "1a", 0, 0, 0], ["Au", "2n", 0.2734, 0.5, 0.9216]], "relaxed_in": "r²SCAN", "starting_structure": "a calculated one from the Alexandria database"}, "ground_state": {"method": "r²SCAN", "program": "our DFT code", "energy_above_hull_meV_per_atom": 92, "magnetic_order": "none"}, "notes_on_the_results": {"notes": ["Within 1.5 eV of the Fermi level the density of states, per eV and atom and averaged over about 0.1 eV, is highest (2.35) at −1.25 eV. Within 1.5 eV of the Fermi level it is lowest (0.21) at +0.60 eV."]}, "run_times": {"this_property": ["Our DFT code, r²SCAN single point with density of states (13 atoms, 270 k-points, 1,408-point k-mesh for the density of states): 2.1 min on 16 vCPUs (Intel Xeon)."]}}